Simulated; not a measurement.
{"formula": "Ti5VZn2", "space_group": "I4/mmm", "property": "magnetocrystalline anisotropy and orbital moments", "method": {"name": "r²SCAN with spin–orbit coupling, in the projected form, by second variation, summed by tetrahedra, without the spins' canting", "program": "dft", "known_error": "On 20 ferromagnetic metals in our tests, given their measured structures and orders, it had the measured easy direction for 16 and the anisotropy constant within a factor of two for 10, but another order can reverse its sign. r²SCAN has no unique form for spins that can tilt. On 60 random magnets with small cells, in the DFT code but with smearing, older PAW data and coarser k-meshes, the spin–orbit part in its multicollinear form, which we trust less, differed from the projected form's by a median of 21%, and had the other sign for 6."}, "notes": ["The anisotropy is for 0 K, and includes the dipolar energy. We haven't tested the orbital moments against measurements.", "An element's sites are numbered as they come in the structure.", "The remaining notes are on the crystal's structure and ground state.", "r²SCAN can give a metal moments that are too large, or that the real one lacks, and can choose the wrong order."], "caution": "Some of these results are doubtful; see the notes after them.", "structure": {"cell": {"a": 3.875, "c": 17.158}, "sites": [["Ti", "2a", 0, 0, 0], ["Ti", "8g", 0, 0.5, 0.1312], ["V", "2b", 0, 0, 0.5], ["Zn", "4e", 0, 0, 0.2498]], "relaxed_in": "r²SCAN", "starting_structure": "a calculated one from the Alexandria database"}, "values": {"anisotropy_constant_MJ_per_m3": -0.098, "anisotropy_energy_meV_per_magnetic_atom": -0.079, "easy_plane_at_right_angles_to": "c", "direction_is_clear_of_the_k_point_error": true, "spin_magnetisation_T": 0.18, "orbital_moments_μB": {"spins along c": {"Ti1": -0.008, "Ti2": -0.012, "V": -0.024}, "spins along a": {"Ti1": -0.003, "Ti2": -0.011, "V": -0.022}}}, "ground_state": {"method": "r²SCAN", "program": "dft", "energy_above_hull_meV_per_atom": 45, "magnetic_order": "ferrimagnetic"}, "notes_on_the_results": {"notes": ["Spin–orbit coupling is added to the collinear state by second variation. In r²SCAN the spin moments within atomic spheres are Ti1 −0.13, Ti2 0.80, V −1.71 μB. The magnetic atoms are taken to be those of V.", "The spins lie in the plane at right angles to c. Along c they cost 0.079 meV per magnetic atom more, so K = −0.098 MJ/m³, to within about 0.001 from the k-points and how they are summed.", "In meV per magnetic atom, the energy along a less that along c is made of +0.009 from spin–orbit coupling in second variation with smearing, −0.001 from removing the smearing and −0.087 from the dipolar fields between the atoms (without a sample's shape). Half the change in each element's spin–orbit energy is Ti −0.010, V +0.028, Zn −0.009. That splits what two elements cause together equally between them, and would add up to the first part if second order were exact.", "Orbital moments are means over a site's atoms, projected on orthogonalised (Löwdin) atomic orbitals, in second variation, and positive where parallel to the atom's spin.", "The anisotropy field 2|K|/M would be 1.34 T, but no field, magnetic hardness or energy product is given as a value where μ₀M is under 0.2 T.", "The elements' parts nearly cancel, so second variation may be far off a self-consistent result.", "The dipolar part is summed over the spin density of the run without spin–orbit coupling. It leaves out each atom's field on itself, taking an atom to be all the points that lie nearest to it. With touching spheres as the atoms, it would be −0.088 meV per magnetic atom, in place of −0.087.", "In its projected form, r²SCAN sees the spin density only along the direction that is being tested, so a tilt of the spins away from that direction has no exchange field. Symmetry lets the spins cant when they lie along some of these directions. The projected form leaves out the energy of that canting, which can exceed the whole anisotropy, and reverse its sign.", "The finest k-mesh has 4,096 points. The directions' energies are summed on it by tetrahedra, which have no smearing but converge more slowly with the k-mesh. The density, the spin and orbital moments and the elements' shares have a Gaussian smearing of 0.1 eV. The PAW data and the cutoff, of 429 eV, are the defaults of the DFT code."]}, "run_times": {"this_property": ["r²SCAN single point (8 atoms, 512 k-points, spin-polarised): 25 s on 4 vCPUs (Intel Xeon).", "NumPy and SciPy, dipolar sum over the spin density: 4 s on 4 vCPUs (Intel Xeon).", "r²SCAN single point with force-theorem magnetic anisotropy, continued from the converged state, 2 runs (8 atoms, 512 k-points, spin-polarised): 58 s and 3.0 min (4,096-point k-mesh for the non-self-consistent bands) on 4 vCPUs (Intel Xeon).", "Together these used 18 vCPU-minutes."]}}